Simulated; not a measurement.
{"formula": "Ba2Al2Ge2P", "space_group": "C2/m", "property": "plasma frequency and Fermi velocity", "method": {"name": "r²SCAN", "program": "The DFT code and BoltzTraP2 26.3.1", "known_error": "In our tests on 28 metals, its plasma frequencies missed the measured ones by 13% in the median and were mostly too high, most of all in the magnets Fe and FeSn, at 1.7 and 2.6 times the measured."}, "notes": ["BoltzTraP2 interpolated the bands from 314 irreducible k-points. The sums over the Fermi surface are at 300 K, without spin–orbit coupling. The plasma frequency is Drude's, unscreened. All electrons are taken to have one mean free path λ, which isn't calculated. Correlations that make electrons heavier are left out."], "structure": {"cell": {"a": 13.088, "b": 4.285, "c": 8.112, "beta": 124.24}, "sites": [["Ba", "4i", 0.4405, 0, 0.6772], ["Al", "4i", 0.2012, 0, 0.0695], ["Ge", "4i", 0.1837, 0, 0.7312], ["P", "2a", 0, 0, 0]], "relaxed_in": "r²SCAN", "starting_structure": "a calculated one from the Alexandria database"}, "values": {"plasma_frequency_eV": 2.69, "rms_fermi_velocity_1e5_m_per_s": 3.66, "resistivity_times_mean_free_path_1e-16_ohm_m2": 26.6, "lowest_plasma_frequency_eV": 1.88, "highest_plasma_frequency_eV": 3.42, "resistivity_times_mean_free_path_along_best_axis_1e-16_ohm_m2": 17.3, "resistivity_times_mean_free_path_along_worst_axis_1e-16_ohm_m2": 47.7}, "ground_state": {"method": "r²SCAN", "program": "dft", "energy_above_hull_meV_per_atom": 88, "magnetic_order": "none"}, "notes_on_the_results": {"notes": ["The plasma frequency is 3.42 eV at 8° from the normal to the bc plane, 2.53 along b and 1.88 at 8° from c, with a root mean square of 2.69. On their own k-mesh, these sums have 0.55 states per eV and atom at the Fermi level.", "The resistivity times λ is 17.3 × 10⁻¹⁶ Ω m² at 7° from the normal to the bc plane, 29.3 along b and 47.7 at 7° from c, with a harmonic mean of 26.6."]}, "run_times": {"this_property": ["r²SCAN single point with band energies, 3 runs (7 atoms, 240 k-points): from 8 s (bands at 314 k-points) to 10 s (bands at 119 k-points) on 16 vCPUs, summing to 27 s.", "BoltzTraP2, band interpolation and Boltzmann transport, 2 runs (7 atoms): 2 s (4 bands, 119 irreducible k-points) and 3 s (5 bands, 314 irreducible k-points) on 4 vCPUs (AMD EPYC).", "Together these used 7.5 vCPU-minutes."]}}